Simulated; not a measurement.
{"formula": "Li4SnS4", "space_group": "Pnma", "property": "large polarons", "method": {"name": "r²SCAN, by Fröhlich's model and Feynman's solution of it, from the band masses, the Born charges and the vibrations at Γ", "program": "dft", "known_error": "In our tests on six simple semiconductors and halides, the electrons' coupling lay within 20% of the value that follows from measurements in five (listed by Devreese, arXiv:cond-mat/0004497) and was half of it in CuCl (whose measured phonon we took from memory), and holes, edges of d or f bands and compounds of Pb, Bi or Po weren't tested."}, "notes": ["Spin–orbit coupling is left out. Where an edge is made of the levels of Sn, other than s levels, it can change that carrier's mass severalfold, and the other values change with the mass.", "Masses are in electron masses, at the polar phonons' energy from each band edge, and α is the Fröhlich coupling. The model leaves out short-range forces, which can trap a carrier whatever its α.", "Here k is in the reciprocal vectors of the cell that is given.", "The remaining notes are on the crystal's structure and ground state.", "The gap in r²SCAN is typically 20 to 30% too narrow, by our tests."], "caution": "The crystal's structure or ground state is in some doubt; see the notes after the results.", "structure": {"cell": {"a": 14.254, "b": 7.89, "c": 6.349}, "sites": [["Li", "4a", 0, 0, 0], ["Li", "4c", 0.0911, 0.25, 0.3732], ["Li", "8d", 0.1775, 0.5041, 0.822], ["Sn", "4c", 0.4084, 0.25, 0.8578], ["S", "4c", 0.0692, 0.25, 0.7648], ["S", "4c", 0.418, 0.25, 0.2342], ["S", "8d", 0.1603, 0.0003, 0.2135]], "relaxed_in": "r²SCAN", "starting_structure": "a calculated one from the Materials Project"}, "values": {"electron_frohlich_coupling": null, "electron_polaron_binding_meV": null, "electron_polaron_mass_m_e": null, "hole_frohlich_coupling": 3.05, "hole_polaron_binding_meV": 115, "hole_polaron_mass_m_e": 2.4, "mean_longitudinal_polar_phonon_meV": 36}, "ground_state": {"method": "r²SCAN", "program": "dft", "energy_above_hull_meV_per_atom": 0, "magnetic_order": "none"}, "notes_on_the_results": {"notes": ["ε∞ is 4.16 and ε₀ is 10.4, and 1/ε∞ − 1/ε₀, as a mean over directions, is 0.143. The longitudinal polar modes that screen most lie between 14 and 57 meV. One mean stands for them only roughly.", "Electrons, at Γ: the conductivity mass is 0.86, and α uses ⟨√m⟩² = 0.75. Summed over the polar modes, α is 2.49, and with a mean phonon of 37 meV the length √(ħ/2mω) is 11.7 Å. The polaron is bound by 94.4 meV, and its mass is 1.6. With the band's anisotropy, the coupling adds to the polaron's mass, to first order, as α = 2.97 would in a round band. By direction and band, the masses run from about 0.35 to 1.7 or more, so one mass stands for them only roughly. Many carriers would lie further from the edge than the band was followed, so the conductivity mass and the polaron's mass are rough. None of these numbers for the electrons counts as a value, since in r²SCAN another valley at a point near k = (0, 0, 0.33), or a flat stretch of the band, lies within 0.05 eV of their edge, and the model leaves that out.", "Holes, at Γ: the conductivity mass is 0.97, and α uses ⟨√m⟩² = 1.1. Summed over the polar modes, α is 3.05, and with a mean phonon of 36 meV the length √(ħ/2mω) is 9.7 Å. The polaron is bound by 115 meV, and its mass is 2.4. With the band's anisotropy, the coupling adds to the polaron's mass, to first order, as α = 4.25 would in a round band. By direction and band, the masses run from about 0.27 to 2.7 or more, so one mass stands for them only roughly. The band is no ellipsoid, and by a rough estimate its warping could change the polaron's mass by a tenth to a fifth.", "Each band within 0.12 eV of an edge is calculated out to 0.4 Å⁻¹ from it, and interpolated smoothly between the calculated directions. The conductivity mass is from the carriers' mean squared speed in those bands, by Boltzmann's weights. Their kT is set to two fifths of the phonons' energy, so that a parabolic band's current would be carried at that energy.", "For the coupling and the range of masses, a band is taken as a parabola in each direction, which understates α and the polaron's mass where it flattens further out. Where it doesn't reach the phonons' energy, the parabola is fitted where it comes nearest to that, and is rough. In the coupling, a split-off band counts by its Boltzmann factor at 300 K, or is left out if it's over 0.04 eV away and flat in some direction. A polaron's mass is the conductivity mass times the factor that Feynman's whole solution gives for the ellipsoid that best fits its band.", "The remaining notes are on the crystal's structure and ground state.", "Learned potentials relaxed some other structures of this formula and put them higher, and DFT didn't calculate them, so one may still be lower."]}, "run_times": {"this_property": ["r²SCAN DFPT Γ-point phonons, permittivity and Born charges with their ground state (36 atoms, 24 k-points, further k-points of its own for the field's response): 3.3 min on 16 vCPUs (AMD EPYC).", "r²SCAN single point with band energies, 2 runs (36 atoms, 18 k-points): 6 s (bands at 7 k-points) and 19 s (bands at 56 k-points) on 16 vCPUs (AMD EPYC).", "Together these used 60 vCPU-minutes."]}}